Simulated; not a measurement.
{"property": "core-level binding energies and their shifts (XPS)", "surface": "β-Si₃N₄(10-10) with 4.5 NH₂ and 4.5 NH per nm²", "species": "AlMe2Cl (chlorodimethylaluminium), adsorbed whole. Its Al is bonded to 1 N of the surface. It accepts 2 hydrogen bonds.", "structure_from": "r²SCAN+rVV10 in our DFT code relaxed it, after a search with a learned potential. It's the lowest structure found in which the adsorbate stays whole, and its reactions, which may lead lower, weren't searched for. In that functional it lies at -1.97 eV from the clean slab and the free adsorbate.", "series": ["Core levels after adsorption of the methylaluminium chlorides on β-Si₃N₄(10-10) with 4.5 NH₂ and 4.5 NH per nm², changing the number of Cl", "Core levels after adsorption of compounds of Al on β-Si₃N₄(10-10) with 4.5 NH₂ and 4.5 NH per nm², changing the ligands", "Core levels after adsorption of AlMe2Cl on NHx-ended silicon nitride, changing its form and face"], "slab": "The slab was cut from the bulk crystal, with six planes of Si. Its lowest layers are held at the bulk's places, and their cut bonds are capped with H. Its top was annealed with the learned potential PET-MAD-S 1.6, and r²SCAN+rVV10 then chose among several forms. Here its cell has 36 Si, 54 N, 36 H, Al, 2 C and Cl in all, on 1.32 nm², which makes 0.76 of the added species per nm².", "definition": "A binding energy is the energy that takes one electron out of that atom's core shell, with the other electrons relaxed and the nuclei held, as in the main line of an X-ray photoelectron spectrum (XPS). It counts from the clean face's vacuum level, with the substrate's own lines held where they are on the clean face, as spectra are aligned in practice. A measured spectrum counts from the sample's Fermi level, and so lies several eV lower, so it's the distances between the lines here, the substrate's included, that compare with one. A shift is this line less the other, so that a positive one is a higher binding energy. Its initial-state part is the change in the depth of the shell's Kohn–Sham level without a hole, and its final-state part is the rest, which is negative where the hole is better screened. Satellites, multiplets and vibrations are left out.", "method": "Plane-wave PAW DFT in VASP 6.6.1, in r²SCAN, HSE06 and PBEsol, all on that one structure, with a cutoff of 450 eV, real-space projectors, Gaussian smearing of 0.05 eV, the Γ point, and the Coulomb kernel cut off across the vacuum. The PAW files are Si_GW, N_GW, H, Al_GW, C and Cl_GW. Each energy is the difference of two self-consistent total energies, with and without the hole (ΔSCF). The hole is spherical and has no spin, and the rest of the core is frozen. The runs have no spin. The electron leaves the slab. Our own classical correction turns the thin slab, with a hole in every cell, into a thick solid with one hole. It treats the hole as a charge in a layered dielectric (after Komsa and Pasquarello, Phys. Rev. Lett. 110, 095505, 2013), whose permittivity is the slab's own answer to a field in r²SCAN. With a hole the bands' fillings are held, with few or no empty bands, so VASP's warnings of too few bands and of their order are expected. The energy is minimised until a step gains under 3 meV, or for at most 16 steps (twice, if those still gain over 30), in PBEsol from the ground state's orbitals, and then in each other functional from the last one's. That aims at the state which grows out of the ground state, though where the hole pulls an empty level down, electrons can drift into it. Charges are Bader's, from critic2, and count the hole's own. They're only a rough guide to a shift, since a hole makes its atom's basin swell, and the border between two atoms of one element moves easily. So a species' gain of Bader electrons overstates what the hole draws from the slab, most of all where its atom is bonded to the surface. A bond here is a distance within about 0.4 Å of the sum of two covalent radii.", "scale": "The calculation gives only differences, so each functional is made to match one measured line of each element, which no shift depends on: Al 2p3/2 at 72.7 eV from the Fermi level in aluminium (as given by Preobrajenski et al., 2021), with HSE06 made to match r²SCAN on AlCl3 gas instead; Cl 2p3/2 at 207.39 eV in HCl gas (as given by Beach, 1985); C 1s at 290.84 eV in CH4 gas (as given by Wang and Chong, 2025); N 1s at 405.52 eV in NH3 gas (as given by Jana and Herbert, 2023); Si 2p3/2 at 107.1 eV in SiH4 gas (our estimate from the 107.3 eV that Ozaki et al., 2016 give for Si 2p, which we take for the doublet's centre). ", "known_errors": "Our lab check was on OH, water and small molecules on oxides, half of them on TiO₂. r²SCAN missed 14 measured shifts between two lines of one element in one sample by 0.30 eV on average, or 11% of their mean size (HSE06 by 0.31 eV and PBEsol by 0.29 eV), and by 1.1 at most, and had the right sign in 14 of the 14 of 0.2 eV or more. It missed 4 distances between lines of unlike elements by 0.34 eV on average, or 0.16% (HSE06 by 0.26 eV and PBEsol by 0.53 eV), and by 0.5 at most. That met our own marks. It had no case like this one, with such a species on this sort of substrate, so these values' errors may be larger. The scale of Al is set in a metallic crystal, and carries over to other materials less well. On such scales r²SCAN's binding energies of gases were off from measurements by -0.1 to +0.1 eV for Sn, -1.2 to -0.3 eV for Ti, -1.1 to -0.3 eV for Cr, +0.3 to +0.4 eV for Fe and +0.2 to +0.9 eV for Co (at most 0.3%), and no other element was tested. A distance between such a line and another element's has that error too, and shifts between like compounds should be surer. On the molecules by which we chose the PAW files, r²SCAN's shifts differed on average from those of all-electron PySCF, whose whole core relaxes, by 0.15 eV for Al (6%; 6 molecules; 0.09 eV in the final-state part alone), 0.09 eV for Cl (3%; 7 molecules; 0.03 eV in the final-state part alone), 0.05 eV for C (1%; 10 molecules; 0.03 eV in the final-state part alone), 0.04 eV for N (1%; 8 molecules; 0.02 eV in the final-state part alone) and 0.18 eV for Si (7%; 6 molecules; 0.11 eV in the final-state part alone). In tests on a few insulators and semiconductors, a line moved by 0.03 eV on average and 0.16 at most with the holes twice as far apart, at the same coverage (21 holes, in PBEsol); by 0.03 eV on average and 0.10 at most with a thicker slab (9 holes, in PBEsol); by 0.01 eV on average and 0.08 at most with a finer k-mesh (15 holes, in PBEsol); by 0.03 eV on average and 0.13 at most with a cutoff of 600 eV and exact projectors (9 holes, in r²SCAN). Between our thin slabs of one compound, the distance of the substrate's own lines from each other varies by up to about 0.4 eV (0.7 in SrTiO₃). No shift of a surface species from a free molecule was checked against measurements, and such a one also has the error of the face's vacuum level. The lines are for this coverage, and include the field of the species in the other cells. In three PBEsol tests outside metals, a quarter of the coverage moved a line by 0.14 to 0.37 eV, or 14 to 27% of the species' change to the vacuum level. A line also depends on its structure: bonds 0.02 Å shorter moved one molecule's Hf 4f by 0.22 eV.", "substrate": {"about": "Its own lines are of a hole on one atom near the clean slab's middle, which is only 4 Å under its outermost atoms, moved by their initial-state shifts to the mean of that element's atoms there.", "binding_energy_eV": {"Si 2p3/2": {"r²SCAN": 105.57, "HSE06": 105.59, "PBEsol": 105.45}, "N 1s": {"r²SCAN": 401.35, "HSE06": 401.4, "PBEsol": 401.47}}, "electronic_permittivity_in_the_slab's_middle_in_r²SCAN": 3.7, "change_of_the_vacuum_level_from_the_clean_face's_in_r²SCAN_eV": 0.57}, "lines": [{"line": "Al 2p3/2", "atom": "Al1", "which_is": "Al in AlMe2Cl, bonded to 2 C and Cl, and to N of the surface", "atoms_like_it_with_itself": 1, "bond_lengths_ang": {"C": [1.96, 1.98], "Cl": [2.22], "surface N": [1.99]}, "height_over_the_clean_face's_outermost_heavy_atom_ang": 1.3, "binding_energy_eV": {"r²SCAN": 77.63, "HSE06": 77.56, "PBEsol": 77.5}, "shifts": [{"from": "free AlMe2Cl's Al bonded to 2 C and Cl", "eV": {"r²SCAN": -2.83, "HSE06": -2.87, "PBEsol": -2.87}, "initial-state_part_in_r²SCAN_eV": -1.59, "final-state_part_in_r²SCAN_eV": -1.24}], "in_r²SCAN": {"bader_charge_without_and_with_the_hole_e": [2.33, 2.44], "species'_gain_of_bader_electrons_with_the_hole": 0.2, "correction_for_the_hole's_images_already_included_eV": 2.55}}, {"line": "Cl 2p3/2", "atom": "Cl2", "which_is": "Cl in AlMe2Cl, bonded to Al", "atoms_like_it_with_itself": 1, "bond_lengths_ang": {"Al": [2.22]}, "hydrogen_bonds": ["accepted from N, 2.36 Å from the H", "accepted from N, 2.51 Å from the H"], "height_over_the_clean_face's_outermost_heavy_atom_ang": 1.0, "binding_energy_eV": {"r²SCAN": 203.19, "HSE06": 203.14, "PBEsol": 203.2}, "shifts": [{"from": "free AlMe2Cl's Cl bonded to Al", "eV": {"r²SCAN": -2.16, "HSE06": -2.18, "PBEsol": -2.17}, "initial-state_part_in_r²SCAN_eV": -0.97, "final-state_part_in_r²SCAN_eV": -1.19}], "in_r²SCAN": {"bader_charge_without_and_with_the_hole_e": [-0.84, -0.01], "species'_gain_of_bader_electrons_with_the_hole": 0.1, "correction_for_the_hole's_images_already_included_eV": 2.48}}, {"line": "C 1s", "atom": "C3", "which_is": "C in AlMe2Cl, bonded to 3 H and Al", "atoms_like_it_with_itself": 1, "bond_lengths_ang": {"H": [1.09, 1.09, 1.1], "Al": [1.96]}, "height_over_the_clean_face's_outermost_heavy_atom_ang": 3.1, "binding_energy_eV": {"r²SCAN": 287.68, "HSE06": 287.71, "PBEsol": 287.76}, "shifts": [{"from": "free AlMe2Cl's C bonded to 3 H and Al", "eV": {"r²SCAN": -2.23, "HSE06": -2.24, "PBEsol": -2.23}, "initial-state_part_in_r²SCAN_eV": -1.41, "final-state_part_in_r²SCAN_eV": -0.82}], "in_r²SCAN": {"bader_charge_without_and_with_the_hole_e": [-0.73, -1.34], "species'_gain_of_bader_electrons_with_the_hole": 0.08, "correction_for_the_hole's_images_already_included_eV": 2.77}}, {"line": "C 1s", "atom": "C4", "which_is": "C in AlMe2Cl, bonded to 3 H and Al", "atoms_like_it_with_itself": 1, "bond_lengths_ang": {"H": [1.09, 1.1, 1.1], "Al": [1.98]}, "height_over_the_clean_face's_outermost_heavy_atom_ang": 1.0, "binding_energy_eV": {"r²SCAN": 287.77, "HSE06": 287.8, "PBEsol": 287.84}, "shifts": [{"from": "free AlMe2Cl's C bonded to 3 H and Al", "eV": {"r²SCAN": -2.14, "HSE06": -2.15, "PBEsol": -2.16}, "initial-state_part_in_r²SCAN_eV": -1.01, "final-state_part_in_r²SCAN_eV": -1.13}], "in_r²SCAN": {"bader_charge_without_and_with_the_hole_e": [-0.6, -1.36], "species'_gain_of_bader_electrons_with_the_hole": 0.09, "correction_for_the_hole's_images_already_included_eV": 2.48}}, {"line": "N 1s", "atom": "N5", "which_is": "surface N bonded to 2 H and Si, and to Al of the species", "atoms_like_it_with_itself": 1, "bond_lengths_ang": {"H": [1.03, 1.03], "Si": [1.79], "species Al": [1.99]}, "hydrogen_bonds": ["donated to N, 1.93 Å from the H", "donated to N, 2.00 Å from the H"], "height_over_the_clean_face's_outermost_heavy_atom_ang": 0.1, "binding_energy_eV": {"r²SCAN": 403.05, "HSE06": 403.12, "PBEsol": 403.02}, "shifts": [{"from": "the substrate's own line", "eV": {"r²SCAN": 1.7, "HSE06": 1.72, "PBEsol": 1.54}, "initial-state_part_in_r²SCAN_eV": 1.05, "final-state_part_in_r²SCAN_eV": 0.65}], "in_r²SCAN": {"bader_charge_without_and_with_the_hole_e": [-1.81, -1.57], "correction_for_the_hole's_images_already_included_eV": 2.34}}], "agreement_of_the_functionals": {"shifts_whose_sign_they_agree_on": 5, "shifts_whose_sign_they_disagree_on": 0, "their_mean_span": "0.05 eV, or 2% of the shifts' mean size"}, "clean_face's_top_atoms'_binding_energies_in_r²SCAN_eV": ["N bonded to 2 H and Si, 0.0 Å deep: 402.44", "N bonded to H and 2 Si, 2.2 Å deep: 401.51", "N bonded to 3 Si, 2.4 Å deep: 401.51"], "structure": {"about": "In Å, with z along the outward normal. The atoms with lines are numbered, and the rest of the species and the slab's nearest atoms follow.", "cell_ang": [[11.558, 0.0, 0.0], [-1.572, 11.451, 0.0], [0.0, 0.0, 23.0]], "atoms": ["Al1 0.00 0.00 0.00", "Cl2 -0.50 2.13 -0.37", "C3 -0.74 -0.54 1.73", "C4 1.94 -0.28 -0.28", "N5 -1.12 -1.05 -1.27", "H 2.35 -0.88 0.54", "H 2.48 0.67 -0.26", "H 2.23 -0.79 -1.21", "H -0.61 -1.62 1.91", "H -1.81 -0.33 1.81", "H -0.26 -0.03 2.56", "H -2.09 -0.83 -0.99", "H -0.86 -2.01 -1.00", "Si -1.09 -1.00 -3.06", "H 2.29 0.60 -2.60", "H 1.37 -2.73 -0.69", "H 0.15 2.44 -2.61", "H -2.79 1.19 -0.79", "H 4.54 -1.37 -2.61", "N -3.38 0.56 -1.33", "N 0.53 -1.37 -3.49", "N -1.67 0.55 -3.50", "N 0.73 -3.17 -1.35", "N 2.31 0.75 -3.60", "N -2.17 -2.20 -3.70", "Si 1.05 -2.96 -3.04", "H -1.74 4.10 -2.72", "N 4.51 -1.18 -3.60", "N 0.12 2.65 -3.61", "N 2.70 -3.28 -3.47", "H -6.45 2.72 -0.91", "Si -3.31 0.86 -3.03", "Si 1.42 -0.33 -4.57", "H 0.58 -4.13 -1.07"]}, "run_times": ["the ground state of a slab in VASP, in PBEsol and then r²SCAN and then HSE06, with its answer to a field (130 atoms): 793 s on 16 vCPUs (Intel Xeon).", "a core hole of a slab in VASP, in PBEsol and then r²SCAN and then HSE06, 5 runs (130 atoms): 394 to 540 s each on 16 vCPUs (AMD EPYC, Intel Xeon)."]}